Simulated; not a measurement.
{"material": "amorphous Al₀.₉La₀.₁O₁.₅ on monolayer MoTe₂", "family": "amorphous insulators on monolayer channels", "design": {"channel": "MoTe2", "host": "Al", "guest": "La", "share": 0.1, "nitrogen": 0}, "what": "one cell of amorphous Al₀.₉La₀.₁O₁.₅", "formula": "Al43La5O72", "method": "Quenched from the melt with the learned potential PET-MAD, which also gave the vibrations, and relaxed with its cell in r²SCAN (our DFT code). The gap with vibrations is from one snapshot, so its difference from the gap at rest is noisy. A gap is at Γ. It passes over one filled level for every 20 anions, and up to as many empty ones that are spread over fewer than ten atoms. Our DFT code is version 0.2.0, and VASP is version 6.6.1, in our patched build r10. PET-MAD gives forces in two ways, as the gradient of its energy and by a quicker direct prediction, which needn't agree with it. This cell was quenched with the gradient, and the glasses in the method's own check against measurements with the direct forces. The optical permittivity is from r²SCAN in VASP.", "check_against_measurements": {"summary": "This method failed its check, against 20 barriers for holes by photoemission on MoS₂ and WS₂ of one or more layers. A change of insulator was 1.31 eV off (root mean square), where 0.5 was allowed and predicting no change gives 1.28. The values were 1.0 eV off, and the worst, one each of TiO₂ and ZnO, 2.5 eV. Three changes of channel on silica were 0.95 eV off, against 0.57. Six conduction edges by internal photoemission were from 0.4 eV too low to 1.4 eV too high. These figures are from before hydrogen was tethered to the anions in the melt. The channel's gap, which the barrier for electrons subtracts, is unchecked, as are the density, the permittivity and the bonds.", "properties": {}}, "caveats": ["By our own rule, a cell is partly crystallised if its cations' strongest Bragg peak is over half a perfect crystal's. Glassy ones have 0.15 to 0.4 of it, and some lie between.", "The hybrid's gaps of these glasses can miss those of real films by about 2 eV either way. Silica's is 9.9 eV against a measured 8.9 (Afanas'ev and Stesmans, 2000)."], "quench_ps": 13.8, "partly_crystallised": false, "density_g_cm3": 3.591, "optical_permittivity_zz": 2.949, "gap_ev": {"r2scan": 4.374, "hse06": 5.462, "dielectric_dependent_pbe0": 7.086, "dielectric_dependent_pbe0_with_vibrations": 6.682}, "cations": {"Al": {"anions_around": 4.558, "median_bond_angstrom": 1.809}, "La": {"anions_around": 7.2, "median_bond_angstrom": 2.521}}, "largest_force_left_ev_angstrom": 0.019, "structure_from_learned_potential": {"lattice_angstrom": [[11.192, 0.0, 0.0], [0.0, 11.192, 0.0], [0.0, 0.0, 11.192]], "sites_fractional": [["O", 0.8553, 0.5564, 0.8246], ["O", 0.6758, 0.8994, 0.1658], ["O", 0.8389, 0.0831, 0.8897], ["O", 0.9283, 0.755, 0.7459], ["O", 0.71, 0.3953, 0.0355], ["O", 0.1681, 0.1539, 0.9312], ["O", 0.3019, 0.0022, 0.5159], ["Al", 0.2145, 0.8715, 0.5554], ["La", 0.4508, 0.1223, 0.6566], ["O", 0.3856, 0.9918, 0.0914], ["O", 0.64, 0.7212, 0.3882], ["O", 0.0931, 0.1865, 0.1513], ["O", 0.8403, 0.3191, 0.6782], ["O", 0.9264, 0.3376, 0.9296], ["Al", 0.279, 0.8711, 0.0848], ["O", 0.1378, 0.9299, 0.1199], ["Al", 0.6459, 0.2458, 0.0737], ["Al", 0.0659, 0.7989, 0.8036], ["La", 0.9813, 0.7064, 0.2218], ["La", 0.0856, 0.4054, 0.5181], ["O", 0.4978, 0.4999, 0.9336], ["Al", 0.5532, 0.983, 0.0976], ["Al", 0.6173, 0.3925, 0.902], ["Al", 0.9434, 0.9562, 0.4503], ["Al", 0.6796, 0.0965, 0.8576], ["La", 0.548, 0.6937, 0.6055], ["Al", 0.5591, 0.8617, 0.8407], ["O", 0.1824, 0.8109, 0.4119], ["O", 0.1127, 0.3954, 0.0768], ["Al", 0.1546, 0.2093, 0.7797], ["Al", 0.1883, 0.2657, 0.0355], ["Al", 0.2921, 0.3738, 0.2513], ["O", 0.1621, 0.3588, 0.734], ["O", 0.6765, 0.2487, 0.2264], ["Al", 0.7109, 0.7805, 0.0596], ["La", 0.0604, 0.5109, 0.9023], ["Al", 0.1959, 0.005, 0.8754], ["O", 0.9023, 0.8768, 0.3164], ["O", 0.351, 0.4805, 0.1483], ["O", 0.5134, 0.0879, 0.233], ["Al", 0.0202, 0.1109, 0.605], ["O", 0.8908, 0.3457, 0.1957], ["Al", 0.0449, 0.3287, 0.2022], ["O", 0.9414, 0.5556, 0.0677], ["O", 0.1362, 0.7029, 0.9054], ["Al", 0.3916, 0.493, 0.444], ["O", 0.6396, 0.4631, 0.7517], ["O", 0.0473, 0.9413, 0.8738], ["O", 0.0448, 0.0475, 0.3451], ["Al", 0.367, 0.1178, 0.1827], ["Al", 0.4055, 0.0204, 0.3935], ["O", 0.4139, 0.3403, 0.7125], ["Al", 0.8008, 0.9606, 0.2345], ["Al", 0.3011, 0.4237, 0.7767], ["O", 0.9066, 0.0113, 0.1219], ["O", 0.4601, 0.7447, 0.8055], ["O", 0.5456, 0.0143, 0.8146], ["O", 0.6988, 0.2542, 0.8579], ["Al", 0.6135, 0.8756, 0.3962], ["O", 0.3681, 0.679, 0.0085], ["O", 0.2841, 0.5828, 0.7668], ["Al", 0.0531, 0.0398, 0.188], ["Al", 0.1744, 0.0769, 0.432], ["O", 0.3426, 0.7427, 0.5496], ["O", 0.8011, 0.5783, 0.5898], ["O", 0.6407, 0.0931, 0.0217], ["O", 0.7187, 0.498, 0.3248], ["Al", 0.405, 0.4018, 0.021], ["Al", 0.6612, 0.6327, 0.2595], ["O", 0.8398, 0.8271, 0.9671], ["O", 0.4539, 0.8752, 0.3622], ["O", 0.6955, 0.815, 0.7581], ["O", 0.0781, 0.9698, 0.5534], ["O", 0.8629, 0.8516, 0.5529], ["Al", 0.3871, 0.6342, 0.173], ["O", 0.2821, 0.3712, 0.9273], ["O", 0.1448, 0.3801, 0.3108], ["Al", 0.826, 0.5376, 0.4364], ["O", 0.5175, 0.4997, 0.5389], ["Al", 0.7425, 0.9186, 0.6374], ["O", 0.0056, 0.1717, 0.7465], ["O", 0.3018, 0.7666, 0.2041], ["Al", 0.8626, 0.4197, 0.0538], ["O", 0.8968, 0.3993, 0.4254], ["O", 0.2816, 0.8813, 0.9205], ["O", 0.78, 0.6972, 0.1783], ["Al", 0.6224, 0.15, 0.3464], ["O", 0.727, 0.2399, 0.4313], ["Al", 0.8044, 0.7123, 0.8459], ["O", 0.2853, 0.0881, 0.3128], ["O", 0.389, 0.6159, 0.3412], ["Al", 0.7813, 0.3406, 0.3179], ["O", 0.7047, 0.0068, 0.3551], ["Al", 0.7936, 0.4708, 0.711], ["O", 0.8867, 0.0954, 0.528], ["O", 0.244, 0.0825, 0.7425], ["O", 0.547, 0.6435, 0.1466], ["O", 0.0658, 0.6128, 0.6129], ["O", 0.3175, 0.2585, 0.1351], ["O", 0.7304, 0.0691, 0.6885], ["O", 0.6091, 0.2531, 0.622], ["Al", 0.9136, 0.9692, 0.9634], ["Al", 0.546, 0.3894, 0.6455], ["Al", 0.2259, 0.6417, 0.6232], ["Al", 0.3002, 0.7219, 0.8681], ["O", 0.13, 0.1959, 0.5277], ["Al", 0.7576, 0.1988, 0.5833], ["O", 0.9316, 0.6505, 0.4164], ["O", 0.186, 0.8, 0.697], ["Al", 0.328, 0.7626, 0.3709], ["O", 0.3856, 0.3588, 0.37], ["O", 0.2654, 0.5123, 0.5361], ["O", 0.61, 0.8905, 0.5542], ["Al", 0.9289, 0.6977, 0.5839], ["Al", 0.8695, 0.2349, 0.8255], ["O", 0.5655, 0.8502, 0.9963], ["O", 0.5102, 0.1131, 0.457], ["Al", 0.5244, 0.6509, 0.9753], ["O", 0.5147, 0.2929, 0.001], ["O", 0.6798, 0.6687, 0.9438]]}, "structure_after_r2scan": {"lattice_angstrom": [[11.369, 0.092, 0.323], [0.092, 10.873, -0.076], [0.323, -0.076, 11.257]], "sites_fractional": [["O", 0.8498, 0.5495, 0.8149], ["O", 0.6776, 0.9067, 0.1584], ["O", 0.8329, 0.085, 0.8996], ["O", 0.9326, 0.7556, 0.7505], ["O", 0.7089, 0.4023, 0.0391], ["O", 0.1846, 0.156, 0.9076], ["O", 0.2888, 0.0142, 0.4994], ["Al", 0.1999, 0.9101, 0.5877], ["La", 0.4522, 0.1016, 0.6535], ["O", 0.3872, 0.9853, 0.0937], ["O", 0.6432, 0.7276, 0.3983], ["O", 0.0984, 0.1727, 0.1373], ["O", 0.8396, 0.3133, 0.6684], ["O", 0.9231, 0.3343, 0.9226], ["Al", 0.2874, 0.854, 0.0911], ["O", 0.1361, 0.8969, 0.1278], ["Al", 0.6397, 0.2546, 0.0779], ["Al", 0.0649, 0.7933, 0.8121], ["La", 0.9797, 0.7015, 0.1998], ["La", 0.0856, 0.4237, 0.505], ["O", 0.4958, 0.5152, 0.937], ["Al", 0.5522, 0.9833, 0.1003], ["Al", 0.62, 0.4069, 0.9076], ["Al", 0.9422, 0.9507, 0.4464], ["Al", 0.6785, 0.1021, 0.8599], ["La", 0.5651, 0.6752, 0.6146], ["Al", 0.5631, 0.8625, 0.8425], ["O", 0.2069, 0.7807, 0.4815], ["O", 0.1025, 0.391, 0.0624], ["Al", 0.1493, 0.1971, 0.7582], ["Al", 0.1943, 0.2677, 0.0187], ["Al", 0.2877, 0.3765, 0.2455], ["O", 0.1641, 0.3535, 0.7298], ["O", 0.6733, 0.253, 0.2277], ["Al", 0.7096, 0.7743, 0.0618], ["La", 0.0532, 0.5052, 0.8828], ["Al", 0.1921, 0.996, 0.8695], ["O", 0.8971, 0.8741, 0.3169], ["O", 0.344, 0.4926, 0.1496], ["O", 0.5042, 0.0923, 0.2351], ["Al", 0.9998, 0.1209, 0.5943], ["O", 0.8897, 0.3384, 0.1885], ["Al", 0.0429, 0.3203, 0.1905], ["O", 0.9338, 0.5571, 0.0567], ["O", 0.1345, 0.6977, 0.9125], ["Al", 0.3993, 0.4846, 0.4446], ["O", 0.6345, 0.4632, 0.7444], ["O", 0.045, 0.9403, 0.8853], ["O", 0.0527, 0.0348, 0.3409], ["Al", 0.3656, 0.1236, 0.1721], ["Al", 0.4028, 0.0364, 0.3798], ["O", 0.4092, 0.3267, 0.7077], ["Al", 0.7958, 0.9545, 0.2369], ["Al", 0.2985, 0.423, 0.7683], ["O", 0.9091, 0.0044, 0.1259], ["O", 0.4671, 0.7405, 0.8199], ["O", 0.5511, 0.0178, 0.8149], ["O", 0.7005, 0.2634, 0.8575], ["Al", 0.6088, 0.8842, 0.4168], ["O", 0.3613, 0.7028, 0.0266], ["O", 0.287, 0.5863, 0.7621], ["Al", 0.0558, 0.0244, 0.1835], ["Al", 0.1712, 0.0898, 0.4194], ["O", 0.3886, 0.7243, 0.5637], ["O", 0.8064, 0.5791, 0.5859], ["O", 0.6293, 0.1001, 0.0208], ["O", 0.7251, 0.5037, 0.3269], ["Al", 0.3994, 0.4136, 0.0171], ["Al", 0.6579, 0.6379, 0.2661], ["O", 0.8377, 0.823, 0.9676], ["O", 0.4588, 0.8851, 0.378], ["O", 0.7004, 0.811, 0.762], ["O", 0.0606, 0.9724, 0.5552], ["O", 0.8637, 0.8459, 0.5539], ["Al", 0.3932, 0.6419, 0.1908], ["O", 0.2854, 0.3814, 0.9223], ["O", 0.1382, 0.3781, 0.296], ["Al", 0.8344, 0.5412, 0.4303], ["O", 0.521, 0.478, 0.5353], ["Al", 0.7466, 0.9169, 0.6446], ["O", 0.0002, 0.1661, 0.742], ["O", 0.3103, 0.7765, 0.2363], ["Al", 0.8605, 0.4155, 0.0505], ["O", 0.8979, 0.3944, 0.4159], ["O", 0.2828, 0.8834, 0.921], ["O", 0.7774, 0.7, 0.1813], ["Al", 0.6167, 0.1581, 0.3478], ["O", 0.7172, 0.2468, 0.4333], ["Al", 0.8044, 0.7096, 0.8463], ["O", 0.2825, 0.1038, 0.3039], ["O", 0.4096, 0.6134, 0.3488], ["Al", 0.7814, 0.3409, 0.3171], ["O", 0.6954, 0.0092, 0.3555], ["Al", 0.7896, 0.4669, 0.7024], ["O", 0.8785, 0.0973, 0.5107], ["O", 0.2242, 0.0497, 0.7183], ["O", 0.5497, 0.6545, 0.152], ["O", 0.0706, 0.6132, 0.6209], ["O", 0.3139, 0.2643, 0.121], ["O", 0.752, 0.0692, 0.6983], ["O", 0.6085, 0.2314, 0.634], ["Al", 0.9066, 0.969, 0.968], ["Al", 0.5451, 0.3747, 0.6479], ["Al", 0.2336, 0.6604, 0.6083], ["Al", 0.2993, 0.7207, 0.8702], ["O", 0.1143, 0.2041, 0.5213], ["Al", 0.7561, 0.1952, 0.5793], ["O", 0.9516, 0.6433, 0.4155], ["O", 0.1911, 0.8066, 0.7102], ["Al", 0.3493, 0.7621, 0.4021], ["O", 0.3786, 0.3552, 0.3582], ["O", 0.2678, 0.5145, 0.5305], ["O", 0.6113, 0.9049, 0.5723], ["Al", 0.9372, 0.6966, 0.5861], ["Al", 0.8647, 0.2312, 0.8219], ["O", 0.5662, 0.8478, 0.9973], ["O", 0.4997, 0.1257, 0.4558], ["Al", 0.521, 0.6704, 0.9777], ["O", 0.5154, 0.3066, 0.0061], ["O", 0.6808, 0.6624, 0.946]]}, "run_times": ["r²SCAN and HSE06 on the channel in our DFT code, 2 runs (3 to 12 atoms): 17 to 235 s each on 16 vCPUs (AMD EPYC, Intel Xeon).", "melt and quench of the film with PET-MAD, 16 runs (177 atoms): 2,687 to 3,466 s each on 4 vCPUs (AMD EPYC).", "relaxation of the sheet on the film with PET-MAD and D3, 16 runs (213 atoms): 375 to 1,069 s each on 4 vCPUs (AMD EPYC, Intel Xeon).", "r²SCAN+rVV10 relaxation of the stack in our DFT code, 16 runs (213 atoms): 80 to 313 s each on 16 vCPUs (AMD EPYC, Intel Xeon).", "melt, quench and vibrations of the glass with PET-MAD, on its energy's gradient, 6 runs (120 atoms): 4,517 to 4,738 s each on 4 vCPUs (AMD EPYC).", "r²SCAN relaxation of the glass in our DFT code, 6 runs (120 atoms): 116 to 325 s each on 16 vCPUs (AMD EPYC, Intel Xeon).", "levels of the glass in our DFT code, once with HSE06 and twice with dielectric-dependent PBE0, 6 runs (120 atoms): 191 to 395 s each on 16 vCPUs (AMD EPYC, Intel Xeon)."]}